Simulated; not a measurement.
{"material": "amorphous SiO₂/largely crystalline HfO₂ with an oxide layer of Y", "family": "dipole layers between amorphous silica and largely crystalline hafnia", "design": {"dopant": "Y", "codopant": null, "share": 50}, "added_cations_1e14_per_cm2": {"Y": 7.26}, "method": "Learned potentials made this structure. NEP89 quenched the two films, and PET-MAD relaxed them, and then, with every mass set to 25 u, melted the middle of the stack at 5000 K, held it at 3200 K for 4.5 ps, cooled it to 1400 K in 9 ps and then to 100 K, and relaxed it. r²SCAN at 500 eV (PAW, Γ point, dipole correction) then relaxed it for up to 12 steps, towards 0.12 eV/Å. Atoms tagged 0 stayed where the potentials put them, and those tagged 2 moved as one body. The undoped stacks' and crystalline oxides' values were calculated beforehand in the DFT code, with the same PAW files. A threshold shift is the vacuum step of a blank, which is the same stack with a layer of HfO₂, less this stack's.", "check_against_measurements": "This method missed its check: for six elements, differences between mean shifts were 0.32 V off, where 0.25 was allowed and predicting no change gives 0.44. That supports a large change's direction, and not its size. The other quantities are unchecked. Measured with Y alone, in other stacks: −0.14 V for 0.1 nm of its oxide, and −0.22 V for 0.7 nm (Zheng et al., IEEE Transactions on Electron Devices, 2022).", "limits": "There is no silicon channel, gate metal or fixed charge, and the layer was put at the interface by hand. The potentials have no explicit long-range electrostatics. PET-MAD's energies favour large dipoles more than r²SCAN's do, so it probably exaggerates differences between layers. The slab's free faces can set its gap. The melt's height is fixed by an assumed volume for each oxide, which the added thickness mostly repeats.", "note": "This is one small glass. Its step scatters from glass to glass by 0.6 to 1.2 V, depending on the layer, so only the mean of many is a prediction. A state's shares are as the DFT code divides it among the atoms, and another division would give other shares.", "zero_of_the_shifts": "The blank only adds HfO₂ to HfO₂, which should shift nothing, yet its vacuum step lies 0.26 ± 0.05 V from that of the stack with no layer, for an unknown cause. So the zero of these shifts is unsure by about that much, and those from the blank were mostly more negative than the measured ones.", "threshold_shift_of_all_cells_V": {"mean": -0.468, "standard_error": 0.07, "cells": 128, "mean_from_the_stack_with_no_layer": -0.203}, "r2SCAN": {"vacuum_step_hafnia_less_silica_eV": -1.233, "slab_gap_eV": 4.236, "highest_filled_state_shares": {"Si": 0.02, "O": 0.95, "Hf": 0.02, "Y": 0.02}, "lowest_empty_state_shares": {"Si": 0.0, "O": 0.39, "Hf": 0.61, "Y": 0.0}, "threshold_shift_V": -0.909, "largest_force_left_eV_per_angstrom": 0.122, "dopants": {"Y": {"effective_coordination_number": 4.95, "oxygen_bond_angstrom": 2.263, "share_of_its_oxygens_on_Si": 0.58, "share_of_its_oxygens_on_Hf": 0.52}}, "Si_O_Si_bridges": 37, "oxygens_on_one_Si": 22, "O_O_bonds": 0}, "structure_from_the_learned_potentials": {"cell_angstrom": [10.5, 10.5, 29.0], "elements": "Si Si O O O Si O Si Si O O Si O O Si O O O O O O Si O O Si Si Si Si O O O Si O O O O Si O Si O O O O O Si O O O Si O O Si O Si O O Si O O O Si O Si O O O O O Si O Si O Hf O Hf O O O O O O O O O Hf Hf Hf Hf O O O O O O O Hf Hf Hf O O O O O Hf Hf O O O O Hf O Hf O O O Hf O Hf Hf O Hf O O Hf O O O O Hf Hf Hf O Hf O O O O O Hf O Hf O O O O O Y O Y O O O Y O O Y Y Y O O Y O O Y", "tags": "11010011101110000100101101000010011000100000001101111100010111110011101111111111112121212122211211222122222122221212212212121221212111212111122211111111111111111111", "positions_angstrom": [[1.437, 7.307, 15.901], [5.641, 7.463, 9.381], [6.332, 1.3, 5.062], [0.643, 7.19, 12.076], [5.314, 8.679, 8.27], [4.929, 1.329, 5.916], [6.214, 0.954, 15.083], [8.064, 4.803, 10.251], [9.303, 9.707, 10.028], [9.841, 3.925, 6.789], [8.915, 5.003, 13.89], [8.837, 9.877, 17.832], [0.764, 2.581, 11.451], [1.359, 10.039, 5.309], [8.41, 9.022, 7.256], [3.289, 8.158, 5.489], [5.456, 6.79, 6.285], [9.176, 4.037, 11.146], [3.045, 9.826, 7.502], [9.927, 9.384, 6.827], [4.392, 6.57, 9.848], [8.284, 3.799, 7.251], [1.794, 0.782, 9.86], [9.671, 2.48, 14.451], [10.483, 0.13, 5.954], [6.031, 4.035, 12.264], [7.74, 1.018, 5.836], [6.879, 6.454, 6.98], [4.402, 2.863, 5.996], [0.426, 1.409, 6.824], [9.63, 0.859, 10.174], [3.821, 6.833, 6.268], [3.861, 0.31, 5.226], [7.476, 6.641, 15.422], [2.797, 6.668, 15.244], [8.003, 7.577, 6.651], [0.567, 2.962, 7.215], [3.082, 6.84, 7.746], [0.571, 1.823, 10.032], [7.867, 2.301, 6.823], [8.279, 9.181, 8.848], [9.19, 0.723, 5.083], [6.716, 6.516, 8.599], [3.444, 5.372, 5.642], [4.472, 10.071, 8.275], [1.948, 3.514, 6.641], [7.917, 7.214, 12.935], [4.23, 10.459, 9.826], [2.856, 9.693, 5.872], [6.597, 4.747, 10.889], [5.114, 5.566, 16.495], [3.291, 5.751, 8.964], [8.591, 6.397, 10.48], [7.604, 5.939, 13.98], [8.104, 3.951, 8.843], [0.556, 2.949, 8.834], [3.469, 4.04, 6.591], [8.562, 9.077, 11.332], [7.447, 10.14, 6.618], [9.268, 10.016, 16.281], [6.327, 9.918, 14.446], [0.495, 9.667, 12.802], [0.895, 8.673, 11.567], [5.126, 9.561, 13.445], [3.98, 4.497, 8.096], [5.157, 0.792, 7.45], [2.06, 5.34, 9.894], [6.367, 7.9, 10.754], [2.929, 0.047, 10.771], [7.414, 4.981, 6.555], [7.834, 7.603, 11.356], [4.466, 3.814, 12.044], [9.577, 3.936, 18.698], [0.064, 6.592, 15.386], [3.442, 4.804, 15.68], [6.311, 2.925, 16.679], [0.898, 4.922, 19.251], [5.534, 2.747, 19.936], [1.658, 4.44, 16.516], [7.917, 8.495, 18.087], [3.901, 5.103, 19.149], [6.003, 0.234, 20.089], [2.406, 9.565, 23.929], [9.418, 2.394, 20.216], [2.404, 2.881, 22.404], [6.172, 7.329, 16.817], [5.903, 8.13, 22.409], [0.736, 1.077, 19.762], [4.154, 6.726, 21.923], [2.414, 0.007, 19.396], [9.405, 9.561, 23.934], [7.654, 9.248, 22.117], [2.403, 1.505, 23.876], [0.723, 2.421, 18.312], [3.792, 3.083, 14.709], [4.156, 0.216, 23.501], [10.43, 4.412, 15.084], [7.761, 7.208, 19.769], [2.404, 6.755, 23.879], [0.654, 9.248, 22.114], [0.657, 6.727, 21.922], [9.397, 8.14, 20.374], [0.654, 3.998, 22.111], [5.904, 2.882, 22.404], [7.655, 0.214, 23.502], [2.402, 4.313, 23.93], [7.653, 6.728, 21.923], [3.896, 3.38, 17.297], [4.153, 1.477, 21.92], [7.655, 5.465, 23.502], [0.657, 1.476, 21.918], [9.404, 2.881, 22.403], [4.367, 0.801, 17.847], [5.906, 4.31, 23.933], [5.906, 7.89, 20.36], [4.154, 5.465, 23.504], [7.656, 1.477, 21.919], [2.306, 3.776, 18.568], [0.655, 5.464, 23.501], [9.405, 6.752, 23.876], [7.362, 1.673, 19.781], [4.155, 3.999, 22.116], [2.528, 7.81, 20.244], [9.404, 8.131, 22.408], [7.876, 9.962, 13.934], [4.158, 9.251, 22.112], [9.404, 1.501, 23.872], [6.964, 2.746, 12.568], [2.406, 8.131, 22.406], [4.242, 1.022, 19.841], [0.655, 0.216, 23.5], [7.944, 0.768, 18.053], [4.234, 7.008, 19.668], [9.072, 5.816, 19.191], [5.904, 9.559, 23.938], [9.343, 3.762, 16.737], [9.405, 4.311, 23.931], [2.527, 2.528, 20.192], [5.725, 4.202, 18.148], [1.436, 8.843, 15.308], [4.646, 1.757, 16.077], [5.906, 1.499, 23.871], [7.655, 3.999, 22.114], [5.902, 6.75, 23.879], [0.239, 8.978, 10.081], [2.501, 9.028, 11.286], [9.647, 8.786, 14.418], [4.441, 8.024, 17.906], [2.79, 2.864, 12.773], [6.061, 8.962, 15.758], [1.318, 4.38, 13.536], [1.525, 7.572, 17.516], [3.015, 9.588, 13.741], [6.435, 6.117, 18.555], [3.12, 0.786, 12.19], [8.153, 1.828, 15.976], [0.592, 5.157, 11.472], [0.58, 7.051, 19.518], [7.577, 3.531, 18.867], [10.107, 10.16, 18.844], [8.994, 2.237, 12.439], [3.327, 0.29, 15.499], [6.272, 5.154, 13.481], [2.918, 9.552, 17.364]]}, "structure_after_r2SCAN": {"cell_angstrom": [10.5, 10.5, 29.0], "elements": "Si Si O O O Si O Si Si O O Si O O Si O O O O O O Si O O Si Si Si Si O O O Si O O O O Si O Si O O O O O Si O O O Si O O Si O Si O O Si O O O Si O Si O O O O O Si O Si O Hf O Hf O O O O O O O O O Hf Hf Hf Hf O O O O O O O Hf Hf Hf O O O O O Hf Hf O O O O Hf O Hf O O O Hf O Hf Hf O Hf O O Hf O O O O Hf Hf Hf O Hf O O O O O Hf O Hf O O O O O Y O Y O O O Y O O Y Y Y O O Y O O Y", "tags": "11010011101110000100101101000010011000100000001101111100010111110011101111111111112121212122211211222122222122221212212212121221212111212111122211111111111111111111", "positions_angstrom": [[1.606, 7.506, 15.605], [5.647, 7.462, 9.375], [6.332, 1.3, 5.062], [0.598, 7.392, 12.141], [5.314, 8.679, 8.27], [4.929, 1.329, 5.916], [6.389, 1.035, 15.009], [8.151, 4.75, 10.266], [9.352, 9.699, 9.97], [9.841, 3.925, 6.789], [9.208, 5.235, 13.6], [9.057, 10.102, 17.554], [0.819, 2.516, 11.438], [1.359, 10.039, 5.309], [8.41, 9.022, 7.256], [3.289, 8.158, 5.489], [5.456, 6.79, 6.285], [9.267, 3.951, 11.095], [3.045, 9.826, 7.502], [9.927, 9.384, 6.827], [4.399, 6.572, 9.851], [8.284, 3.799, 7.251], [1.85, 0.801, 9.787], [9.877, 2.672, 14.262], [10.483, 0.13, 5.954], [6.199, 3.996, 12.279], [7.74, 1.018, 5.836], [6.879, 6.454, 6.98], [4.402, 2.863, 5.996], [0.426, 1.409, 6.824], [9.682, 0.844, 10.078], [3.821, 6.833, 6.268], [3.861, 0.31, 5.226], [7.719, 6.498, 15.407], [2.981, 6.89, 14.94], [8.003, 7.577, 6.651], [0.567, 2.962, 7.215], [3.082, 6.84, 7.746], [0.608, 1.818, 10.004], [7.867, 2.301, 6.823], [8.279, 9.181, 8.848], [9.19, 0.723, 5.083], [6.716, 6.516, 8.599], [3.444, 5.372, 5.642], [4.472, 10.071, 8.275], [1.948, 3.514, 6.641], [7.902, 7.347, 12.934], [4.285, 10.483, 9.819], [2.856, 9.693, 5.872], [6.691, 4.724, 10.895], [5.236, 5.788, 16.236], [3.288, 5.756, 8.974], [8.66, 6.365, 10.528], [7.805, 5.982, 13.895], [8.104, 3.951, 8.843], [0.556, 2.949, 8.834], [3.469, 4.04, 6.591], [8.63, 9.057, 11.275], [7.447, 10.14, 6.618], [9.429, 10.223, 15.991], [6.655, 10.155, 14.147], [0.402, 9.966, 12.491], [0.906, 8.803, 11.476], [5.451, 9.777, 13.166], [3.98, 4.497, 8.096], [5.157, 0.792, 7.45], [2.059, 5.372, 9.928], [6.399, 7.891, 10.738], [2.966, 0.094, 10.725], [7.414, 4.981, 6.555], [7.871, 7.611, 11.325], [4.635, 3.797, 12.041], [9.763, 4.181, 18.45], [0.235, 6.744, 15.196], [3.597, 4.984, 15.391], [6.467, 3.118, 16.431], [1.086, 5.169, 18.991], [5.719, 2.977, 19.658], [1.852, 4.694, 16.298], [8.128, 8.737, 17.83], [4.095, 5.33, 18.902], [6.213, 0.479, 19.823], [2.616, 9.817, 23.652], [9.626, 2.633, 19.946], [2.614, 3.133, 22.126], [6.394, 7.497, 16.553], [6.113, 8.382, 22.132], [0.936, 1.328, 19.498], [4.364, 6.978, 21.646], [2.606, 0.246, 19.214], [9.615, 9.813, 23.656], [7.864, 9.5, 21.839], [2.613, 1.757, 23.599], [0.937, 2.653, 18.041], [3.838, 3.162, 14.545], [4.366, 0.468, 23.224], [10.613, 4.583, 14.904], [7.97, 7.458, 19.492], [2.614, 7.007, 23.601], [0.864, 9.5, 21.836], [0.867, 6.979, 21.645], [9.605, 8.39, 20.101], [0.864, 4.25, 21.833], [6.114, 3.134, 22.126], [7.865, 0.466, 23.225], [2.612, 4.565, 23.653], [7.863, 6.98, 21.646], [4.073, 3.594, 17.049], [4.363, 1.729, 21.642], [7.865, 5.717, 23.225], [0.867, 1.728, 21.64], [9.614, 3.133, 22.126], [4.511, 1.015, 17.63], [6.116, 4.562, 23.655], [6.114, 8.143, 20.086], [4.364, 5.717, 23.227], [7.866, 1.729, 21.642], [2.5, 4.022, 18.318], [0.865, 5.716, 23.224], [9.615, 7.004, 23.599], [7.558, 1.916, 19.51], [4.365, 4.251, 21.838], [2.76, 8.054, 19.931], [9.614, 8.383, 22.13], [8.173, 10.504, 13.579], [4.368, 9.503, 21.835], [9.614, 1.753, 23.595], [7.129, 2.721, 12.607], [2.616, 8.383, 22.129], [4.441, 1.253, 19.606], [0.865, 0.468, 23.222], [8.176, 0.994, 17.81], [4.469, 7.238, 19.377], [9.267, 6.071, 18.894], [6.114, 9.811, 23.66], [9.51, 3.955, 16.514], [9.615, 4.563, 23.653], [2.715, 2.772, 19.937], [5.9, 4.423, 17.881], [1.527, 9.001, 14.929], [4.804, 1.917, 15.867], [6.116, 1.751, 23.593], [7.865, 4.251, 21.836], [6.112, 7.002, 23.601], [0.285, 8.957, 9.951], [2.533, 9.076, 11.244], [9.813, 8.977, 14.146], [4.668, 8.268, 17.6], [2.855, 2.937, 12.606], [6.642, 8.973, 15.286], [1.534, 4.56, 13.398], [1.733, 7.813, 17.214], [3.382, 9.58, 13.589], [6.597, 6.346, 18.317], [3.21, 0.822, 12.135], [8.319, 2.036, 15.731], [0.514, 5.305, 11.518], [0.789, 7.296, 19.24], [7.764, 3.781, 18.612], [10.367, 10.373, 18.52], [9.11, 1.975, 12.384], [3.612, 0.301, 15.321], [6.486, 5.13, 13.472], [3.067, 9.744, 17.208]]}, "run_times": ["melt and quench of 2 cells with the learned potential PET-MAD, 64 runs (164 atoms): 2,638 to 8,267 s each on 4 vCPUs (AMD EPYC, Intel Xeon).", "r²SCAN relaxation, 128 runs (164 atoms): 107 to 719 s each on 16 vCPUs (AMD EPYC, Intel Xeon).", "HSE06 single point, 4 runs (164 atoms): 399 to 619 s each on 16 vCPUs (AMD EPYC, Intel Xeon)."]}